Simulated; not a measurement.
{"formula": "Rb2GeI2Cl2", "space_group": "I4/mmm", "property": "spin–orbit splittings at the band edges", "method": {"name": "r²SCAN with spin–orbit coupling", "program": "dft", "known_error": "In our tests on 11 semiconductors with no atom heavier than tellurium, r²SCAN's split-off energies were typically 5% under the measured ones (in Carrier and Wei, arXiv:cond-mat/0403409), while its gaps are usually too narrow, and its spin splittings have had only one test against measurement (Sakano et al., arXiv:1205.3005)."}, "notes": ["The bands, and so the gap, were made self-consistent with spin–orbit coupling, with no atom moved.", "The crystal has an inversion, which with time reversal keeps every level twofold, so no band's spins are split.", "Coordinates of k are in the reciprocal axes of the conventional cell.", "The remaining notes are on the crystal's structure and ground state.", "The gap of a halide in r²SCAN+rVV10 is typically 25 to 35% too narrow, by our tests."], "structure": {"cell": {"a": 5.241, "c": 17.941}, "sites": [["Rb", "4e", 0, 0, 0.372], ["Ge", "2a", 0, 0, 0], ["I", "4e", 0, 0, 0.1671], ["Cl", "4c", 0, 0.5, 0]], "relaxed_in": "r²SCAN+rVV10", "starting_structure": "a calculated one from the Open Quantum Materials Database"}, "values": {"r²SCAN_gap_without_the_coupling_eV": 1.66, "r²SCAN_gap_with_the_coupling_eV": 1.59, "valence_top_at": "zone-boundary point k = (0.5, 0.5, 0)", "conduction_bottom_at": "zone-boundary point k = (0.5, 0.5, 0)", "valence_spin_splitting_meV": 0, "valence_spin_splitting_coefficient_α_eV_Å": 0, "conduction_spin_splitting_meV": 0, "conduction_spin_splitting_coefficient_α_eV_Å": 0}, "ground_state": {"method": "r²SCAN+rVV10", "program": "dft", "energy_above_hull_meV_per_atom": 0, "magnetic_order": "none"}, "notes_on_the_results": {"notes": ["Without the coupling, neither edge is a threefold level that lies clear of the other bands, so no split-off energy is given."]}, "run_times": {"this_property": ["r²SCAN single point, 2 runs (7 atoms): 4 s (147 k-points) and 8 s (36 k-points) on 4 vCPUs.", "r²SCAN single point with band energies, 2 runs (7 atoms, 36 k-points): 4 s (bands at 16 k-points) and 14 s (bands at 51 k-points) on 4 vCPUs.", "r²SCAN+SOC single point with band energies (7 atoms, 36 k-points, with a search for the band edges over many further k-points): 6 s on 16 vCPUs (Intel Xeon).", "Together these used 3.6 vCPU-minutes."]}}